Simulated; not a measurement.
{"formula": "Y6InSi2Te3", "space_group": "C2/m", "property": "relaxed structure and formation energy", "method": {"name": "r²SCAN+rVV10", "program": "dft"}, "notes": ["A learned potential took the relaxation's first steps, and DFT finished it. No distortion of lower symmetry was looked for, except any that an order of spins or orbitals brings, so the crystal may be unstable against one.", "The values with spin–orbit coupling rest on a further run, with no atom moved. All the others leave it out.", "The hull is built from a list of measured and predicted phases of these elements, in the same method. Most of those were relaxed by a learned potential and then loosely by DFT, which in a few left the potential's cell as it was.", "In our tests the cohesive energies of 22 transition metals missed by 0.4 eV per atom on average, and a compound carries its elements' errors in proportion.", "The states at the Fermi level are averaged over about 0.1 eV.", "A label such as Y1 counts that element's sites, in the structure's order.", "Our list of phases has no other structure of this formula, so none was compared."], "structure": {"cell": {"a": 18.87, "b": 4.21, "c": 8.745, "beta": 105.09}, "sites": [["Y", "4i", 0.1675, 0, 0.1057], ["Y", "4i", 0.1748, 0, 0.5647], ["Y", "4i", 0.4914, 0, 0.7454], ["In", "2a", 0, 0, 0], ["Si", "4i", 0.3331, 0, 0.6667], ["Te", "2c", 0, 0, 0.5], ["Te", "4i", 0.3352, 0, 0.1691]], "relaxed_in": "r²SCAN+rVV10", "before_relaxation": {"source": "a calculated one from the Alexandria database", "space_group": "C2/m", "cell": {"a": 18.923, "b": 4.232, "c": 8.765, "beta": 105.19}, "sites": [["Y", "4i", 0.1687, 0, 0.1068], ["Y", "4i", 0.1748, 0, 0.5637], ["Y", "4i", 0.4909, 0, 0.7433], ["In", "2a", 0, 0, 0], ["Si", "4i", 0.333, 0, 0.6672], ["Te", "2c", 0, 0, 0.5], ["Te", "4i", 0.3358, 0, 0.1695]]}}, "values": {"formation_energy_eV_per_atom": -1.197, "energy_above_hull_meV_per_atom": 85, "cohesive_energy_eV_per_atom": 5.02, "band_gap_eV": 0.0, "states_at_fermi_level_per_eV_per_atom": 0.33, "unenhanced_sommerfeld_coefficient_mJ_per_K2_per_mol_of_atoms": 0.77, "density_g_per_cm3": 5.38, "volume_Å3_per_atom": 27.95, "magnetic_order": "none", "formation_energy_with_spin_orbit_eV_per_atom": -1.195, "band_gap_with_spin_orbit_eV": 0.0, "states_at_fermi_level_with_spin_orbit_per_eV_per_atom": 0.32, "dimensions_of_bonding": 3, "is_polar": false, "nearest_neighbours_Å": {"Y–Si": 2.88, "Y–In": 3.04, "Y–Te": 3.04}, "neighbours": {"Y1": "2 Si at 2.90 Å, 1 In at 3.05 Å and 3 Te (1 at 3.07 and 2 at 3.19 Å)", "Y2": "3 Si (1 at 2.89 and 2 at 2.90 Å) and 3 Te (2 at 3.18 and 1 at 3.20 Å)", "Y3": "1 Si at 2.88 Å, 2 In at 3.04 Å and 3 Te (2 at 3.04 and 1 at 3.16 Å)", "In": "6 Y (4 at 3.04 and 2 at 3.05 Å) [octahedron, angles 86 to 94°]", "Si": "6 Y (1 at 2.88, 1 at 2.89 and 4 at 2.90 Å) [octahedron, angles 86 to 93°]", "Te1": "6 Y (4 at 3.04 and 2 at 3.20 Å) [TeY₆ octahedron, angles 83 to 97°]", "Te2": "6 Y at 3.07 to 3.19 Å [TeY₆ octahedron, angles 83 to 97°]"}, "shortest_distances_of_other_pairs_Å": {"Y–Y": 3.93}, "lowest_mixture_of_other_formulas": [{"formula": "Y3SiTe2", "space_group": "Fddd", "share_of_atoms": 0.75, "formation_energy_eV_per_atom": -1.46, "structure_is_by_analogy": true}, {"formula": "Y11In6Si4", "space_group": "I4/mmm", "share_of_atoms": 0.206, "formation_energy_eV_per_atom": -0.762, "structure_is_from": "the Materials Project"}, {"formula": "Y3In5", "space_group": "Pnma", "share_of_atoms": 0.039, "formation_energy_eV_per_atom": -0.637, "structure_is_from": "the Materials Project"}, {"formula": "YSi", "space_group": "Cmcm", "share_of_atoms": 0.005, "formation_energy_eV_per_atom": -0.925, "structure_is_from": "the Materials Project"}], "energy_above_that_mixture_meV_per_atom": 85}, "notes_on_the_results": {"notes": ["Through its 3 Te, each Y shares edges with 3 Y, and corners with 9 Y (Y–Te–Y 83 to 180°). That count leaves out In and Si.", "The formation energy is relative to hcp Y (ferromagnetic in r²SCAN+rVV10, unlike the real metal; the moments lower that metal by about 40 meV per Y atom), fcc In, diamond Si and trigonal Te.", "No lower state came from starting with parallel spins. The relaxation ended with a net 0.16 μB in its cell of 12 atoms, which counts as only a trace, so the final run had no spin."], "on_the_method": {"known_error": "On compounds with a large volume per atom in our tests, it missed measured formation enthalpies by 0.06 eV per atom and volumes by 1.7% on average. Its competing phases and elements may have used any of our builds. Put on one zero, their energies agreed within 0.13 meV per atom in nine of ten, but about one magnetic run in fifty ended in another state."}}, "run_times": {"relaxation_and_ground_state": ["The learned potential PET-MAD, first guess at the structure, which DFT may not use (12 atoms): 16 s on 4 vCPUs (AMD EPYC).", "r²SCAN+rVV10 single point (12 atoms, 36 k-points, spin-polarised): 33 s on 4 vCPUs (Intel Xeon).", "r²SCAN+rVV10 single point, 4 runs (12 atoms): from 7 s (96 k-points, light settings) to 21 s (96 k-points, spin-polarised, light settings) on 16 vCPUs (Intel Xeon), summing to 56 s.", "r²SCAN+rVV10 relaxation, 2 runs (12 atoms, 135 k-points, spin-polarised, 5 steps): 39 to 45 s each on 16 vCPUs (Intel Xeon).", "r²SCAN+rVV10 single point with band energies (12 atoms, 160 k-points, bands at 204 k-points): 29 s on 16 vCPUs (Intel Xeon).", "r²SCAN+rVV10 single point with density of states (12 atoms, 80 k-points, 640-point k-mesh for the density of states): 26 s on 16 vCPUs (Intel Xeon).", "r²SCAN+rVV10+SOC single point with density of states (12 atoms, 80 k-points, 640-point k-mesh for the density of states): 1.9 min on 16 vCPUs (Intel Xeon).", "Together these used 86 vCPU-minutes."]}}